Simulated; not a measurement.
{"formula": "CaZrWO6", "space_group": "P-31c", "property": "refractive index and optical absorption", "method": {"name": "r²SCAN by independent particles, moved to HSE06's gap, without excitons, local fields, phonons or spin–orbit coupling", "program": "dft", "known_error": "In our tests on 54 crystals with direct gaps over 1.2 eV, it missed the refractive index measured below the gap by 3% on average, while Abbe numbers were about a quarter too high, and absorption near the edge was often only half the measured."}, "notes": ["If p, d or f levels of W form a band edge, spin–orbit coupling mixes them, which can shrink the spread between polarisations.", "The onsets share the error of HSE06's gap. In our tests on 35 oxides of early transition metals to which it gave over 4 eV, HSE06's gap was always wider than the measured one, mostly an edge of absorption, by 1.0 eV on average.", "The remaining notes are on the crystal's structure and ground state.", "In a wide-gap oxide of Ti, V, Nb, Ta, Mo or W, the gap in r²SCAN is typically 0 to 15% below the measured edge of absorption, by our tests."], "caution": "Some of these results are doubtful; see the notes after them.", "structure": {"cell": {"a": 5.34, "c": 9.803}, "sites": [["Ca", "2b", 0, 0, 0], ["Zr", "2c", "1/3", "2/3", 0.25], ["W", "2d", "2/3", "1/3", 0.25], ["O", "12i", 0.0238, 0.3787, 0.641]], "relaxed_in": "r²SCAN", "starting_structure": "a calculated one from the Alexandria database"}, "values": {"refractive_index_at_long_wavelengths": 2.05, "electronic_permittivity": 4.18, "refractive_index_at_589_nm": 2.1, "refractive_index_at_589_nm_by_polarisation": {"across c": 2.15, "along c": 1.99}, "birefringence_at_long_wavelengths": 0.144, "birefringence_at_589_nm": 0.157, "abbe_number": 27, "onset_of_direct_absorption_at_1_per_μm_eV": 5.05, "onset_above_band_gap_eV": 0.03, "onset_of_direct_absorption_at_10_per_μm_eV": 5.17, "direct_absorption_at_589_nm_per_μm": 0, "efficiency_of_an_ideal_solar_cell_0.5_μm_thick_by_direct_absorption_percent": 0.0}, "ground_state": {"method": "r²SCAN", "program": "dft", "energy_above_hull_meV_per_atom": 109, "magnetic_order": "none"}, "notes_on_the_results": {"notes": ["Every transition is moved up by 1.07 eV, which makes the least direct gap 5.04 eV, as in HSE06. The band gap in HSE06 is 5.02 eV, and without phonons nothing is absorbed between the two.", "The transition across r²SCAN's least direct gap, at Γ, is allowed: its Kane energy 2|p|²/m is 1.49 eV, as a mean over polarisations (2.2 across c and 0.00 along c). That is summed over the 2 transitions within about 0.03 eV of the lowest.", "Some polarisation reaches 1 per μm at 5.04 eV, and at 5.14 eV all of them do, a spread of 0.09 eV. By axis, it is first reached at 5.04 eV across c and 5.14 eV along c.", "Up to 12 eV, the mean ε₂, smoothed by 0.1 eV, has 5 peaks, of which the lowest in energy and the most prominent are 7.0 at 5.9 eV, 4.3 at 7.6 eV, 4.9 at 9.7 eV and 5.7 at 11.5 eV.", "Spin–orbit coupling, which is left out, narrows the least direct gap by 0.09 eV, and may move the onsets by as much."]}, "run_times": {"this_property": ["HSE06 single point (18 atoms, 32 k-points): 14 s on 16 vCPUs (AMD EPYC).", "r²SCAN single point with independent-particle optics, 2 runs (18 atoms, 75 k-points): 15 s (1 k-point for the optics, 61 empty bands) and 4.4 min (83 empty bands, k·p interpolation between the k-points) on 4 vCPUs (AMD EPYC).", "Together these used 22 vCPU-minutes."]}}